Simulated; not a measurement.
{"formula": "Cs2MgFe(CN)6", "space_group": "Fm-3m", "property": "elastic stiffness", "method": {"name": "r²SCAN, from the stresses under strains of about 1% with the atoms relaxed, at 0 K", "program": "dft", "known_error": "In our tests of r²SCAN on semiconductors and insulators without moments, the bulk modulus was typically 6% from the measured one (167 crystals), and the shear modulus 4%, mostly too high (57)."}, "notes": ["The constants are the independent ones, in Voigt's notation.", "The first three moduli are a polycrystal's, as Hill's means of Reuss's and Voigt's bounds, and they give the sound speeds and the Debye temperature. The hydrostatic bulk modulus is a single crystal's, in the limit of zero pressure. The minimum conductivity is Cahill's estimate of what vibrations alone would carry in the same solid fully disordered, at high temperature, and isn't the crystal's.", "An elastically stable crystal can still have unstable vibrations.", "The remaining notes are on the crystal's structure and ground state.", "The gap in r²SCAN is typically 20 to 30% too narrow, by our tests."], "caution": "Some of these results are doubtful; see the notes after them.", "values": {"bulk_modulus_GPa": 54.8, "shear_modulus_GPa": 17.7, "young_modulus_GPa": 48.0, "poisson_ratio": 0.35, "elastically_stable": true, "elastic_constants_GPa": {"C11": 120, "C12": 22.0, "C44": 7.5}, "density_g_per_cm3": 2.98, "hydrostatic_bulk_modulus_GPa": 54.8, "bulk_modulus_bounds_GPa": [54.8, 54.8], "shear_modulus_bounds_GPa": [11.3, 24.2], "universal_anisotropy_index": 5.7, "bulk_over_shear_modulus": 3.09, "young_moduli_along_x_y_z_GPa": [114, 114, 114], "linear_compressibilities_along_x_y_z_per_TPa": [6.08, 6.08, 6.08], "longitudinal_sound_speed_km_per_s": 5.13, "transverse_sound_speed_km_per_s": 2.44, "mean_sound_speed_km_per_s": 2.75, "debye_temperature_K": 315, "minimum_lattice_thermal_conductivity_W_per_m_K": 0.83}, "structure": {"cell": {"a": 10.385}, "sites": [["Cs", "8c", 0.25, 0.25, 0.25], ["Mg", "4a", 0, 0, 0], ["Fe", "4b", 0.5, 0.5, 0.5], ["C", "24e", 0.3192, 0, 0], ["N", "24e", 0.2068, 0, 0]], "relaxed_in": "r²SCAN", "starting_structure": "a calculated one from the Materials Project"}, "ground_state": {"method": "r²SCAN", "program": "dft", "energy_above_hull_meV_per_atom": 0, "magnetic_order": "none"}, "notes_on_the_results": {"notes": ["The crystal is so anisotropic that its polycrystal's shear modulus, and what follows from that, is only a rough guide."]}, "run_times": {"this_property": ["r²SCAN relaxation in a fixed cell for the elastic constants, 2 runs (16 atoms, 4×4×4 k-mesh, 4 steps): 9 to 10 s each on 16 vCPUs (AMD EPYC).", "r²SCAN relaxation in a fixed cell for the elastic constants (16 atoms, 4×4×4 k-mesh, 3 steps): 11 s on 4 vCPUs (AMD EPYC).", "Together these used 5.8 vCPU-minutes."]}}